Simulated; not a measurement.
{"formula": "NiO", "space_group": "Fm-3m", "property": "the electronic and static permittivities, Born charges and optical vibrations at Γ", "method": {"name": "the dielectric response, starting from the crystal as relaxed in r²SCANh", "program": "our DFT code", "run_in": "r²SCAN, with HSE06's ε∞", "as_run": ["A magnet's response isn't set up here in r²SCANh, so the crystal was relaxed again in r²SCAN. Its cell is then 0.1% larger, and its gap on the k-mesh is 2.41 eV."], "in_general": "Perturbation theory gives the electronic permittivity and, except in most magnets, the Born charges. Where it can't take the ground state's functional, another stands in. Harmonic vibrations give the ions' part. Against measurements, r²SCAN's electronic permittivity was typically 5% off (HSE06's 2%), at worst 31% high or 66% low, and the top frequency 3%. Across 120 crystals, r²SCAN's static permittivity was typically 4% off below 20, and 21% above. Our DFT code gives the electrons' response and force constants. A repeat uses VASP. Our own scripts take slopes where runs give only forces or Berry phases, impose symmetry and sum rules, find the modes, and apply Gonze and Lee's formulas.", "caveats": ["Our DFT code calculated the vibrations at Γ and the Born charges in r²SCAN, from the forces and the Berry phases with atoms moved, for the relaxed crystal, in its magnetic order and averaged over that order's domains. Perturbation theory here doesn't take that functional with spin, so the electronic permittivity is HSE06's, on the same structure. In our tests HSE06's electronic permittivity was 5% below the measured one in MnO, and 7 to 25% below PBEsol+U's in four oxides."]}, "notes": ["A magnet's response isn't set up here in r²SCANh, so the crystal was relaxed again in r²SCAN. Its cell is then 0.1% larger, and its gap on the k-mesh is 2.41 eV.", "Our DFT code calculated the vibrations at Γ and the Born charges in r²SCAN, from the forces and the Berry phases with atoms moved, for the relaxed crystal, in its magnetic order and averaged over that order's domains. Perturbation theory here doesn't take that functional with spin, so the electronic permittivity is HSE06's, on the same structure. In our tests HSE06's electronic permittivity was 5% below the measured one in MnO, and 7 to 25% below PBEsol+U's in four oxides."], "values": {"electronic_permittivity": "5.12 (in HSE06, on the structure from r²SCAN)", "static_permittivity": 12.3, "refractive_index": "2.262 (in HSE06, on the structure from r²SCAN)", "birefringence": "0 (in HSE06, on the structure from r²SCAN)", "lowest_optical_vibration_at_Γ_in_cm⁻¹": "385 (in r²SCAN)", "highest_vibration_at_Γ_without_the_longitudinal_shift_in_cm⁻¹": "385 (in r²SCAN)", "highest_vibration_at_Γ_with_the_longitudinal_shift_in_cm⁻¹": 598}, "structure": {"cell": {"a": 4.162}, "sites": [["Ni", "4a", 0, 0, 0], ["O", "4b", 0.5, 0.5, 0.5]], "relaxed_in": "r²SCANh", "starting_structure": "a measured one from the Crystallography Open Database"}, "notes_on_the_results": {"notes": ["Electronic permittivity ε∞, with the ions held: 5.12. Well below the gap and above the vibrations, the mean gives a refractive index of 2.262.", "Born charges in e, as means over directions: Ni +2.22, O −2.22.", "Static permittivity, with the ions free and the cell held: 12.3. The ions' part comes from the vibration at 385 cm⁻¹, whose kinetic energy is 79% O and 21% Ni.", "Optical vibrations at Γ, without the longitudinal shift, in cm⁻¹: 385* (×3). Those marked * are infrared-active. With the field that a long polar wave brings, the highest frequency in any direction is 598 cm⁻¹.", "For comparison, the crystal was relaxed again and calculated wholly in PBEsol, with a U of 6.2 eV on Ni. Its volume there is 1.3% larger. That gives a mean electronic permittivity of 5.80 and a static one of 12.7, with the lowest vibration at 384 cm⁻¹."]}, "run_times": {"this_calculation": ["Our DFT code, r²SCAN relaxation (4 atoms, 256 k-points, spin-polarised, 4 steps): 6 s on 4 vCPUs (AMD EPYC).", "Our DFT code, r²SCAN single point (4 atoms, 1,323 k-points, spin-polarised): 15 s on 4 vCPUs (Intel Xeon).", "Our DFT code, r²SCAN single point with band energies, 3 runs (4 atoms, 1,323 k-points, spin-polarised): from 7 s (bands at 37 k-points) to 19 s (bands at 156 k-points) on 4 vCPUs, summing to 40 s.", "Our DFT code, r²SCAN finite-difference Γ-point phonons with their ground state (4 atoms, 500 k-points, spin-polarised): 26 s on 16 vCPUs (Intel Xeon).", "Our DFT code, r²SCAN single point with Berry-phase polarisation, 3 runs (4 atoms, 10×10×10 k-mesh, spin-polarised): 32 to 73 s each on 4 vCPUs (Intel Xeon), summing to 2.9 min.", "Our DFT code, HSE06 single point (4 atoms, 108 k-points, spin-polarised): 9 s on 16 vCPUs (AMD EPYC).", "Our DFT code, HSE06 DFPT permittivity and Born charges with their ground state (4 atoms, 108 k-points, 144-point k-mesh for the field's response in a reduced basis, 48-point k-mesh for the exact exchange in that response, spin-polarised): 2.1 min on 16 vCPUs (AMD EPYC).", "Our DFT code, PBEsol+U single point, 2 runs (4 atoms, spin-polarised): 5 s (256 k-points) and 12 s (1,323 k-points) on 4 vCPUs (Intel Xeon).", "Our DFT code, PBEsol+U relaxation (4 atoms, 256 k-points, spin-polarised, 5 steps): 6 s on 4 vCPUs (AMD EPYC).", "Our DFT code, PBEsol+U single point with band energies, 2 runs (4 atoms, 1,323 k-points, spin-polarised): 6 s (bands at 24 k-points) and 16 s (bands at 155 k-points) on 4 vCPUs (Intel Xeon).", "Our DFT code, PBEsol+U DFPT Γ-point phonons, permittivity and Born charges with their ground state (4 atoms, 256 k-points, 256-point k-mesh for the field's response in a reduced basis, spin-polarised): 2.5 min on 4 vCPUs (Intel Xeon).", "Together these used 72 vCPU-minutes."]}}